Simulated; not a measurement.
{"formula": "Sr3Ag2Sn4", "space_group": "C2/m", "property": "optical response and colour of a metal", "method": {"name": "r²SCAN", "program": "dft", "known_error": "In our tests on 21 metals, its reflectance near 633 nm missed the measured one by 4 percentage points in the median, but by 19 to 28 in copper, TiN and AuAl₂, and in an earlier test by 38 in VN."}, "notes": ["The spectrum is that of independent particles, without local fields or spin–orbit coupling. The free electrons' damping isn't calculated, but taken as 0.1 eV. The transitions between bands are smeared by 0.1 eV, and their lifetimes, which would smooth peaks and dips, are left out.", "A reflectance is a flat surface's at normal incidence, and the colour is that of its mirror reflection in daylight. They and ε are means over polarisations. The film is free-standing and has that mean ε, and the sunlight is AM1.5G. The sphere is far smaller than the wavelength, and a value for a range is a mean over photon energy. The dip is the lowest clear local minimum from 390 to 750 nm, and its place is only rough.", "r²SCAN puts the filled d bands of Ag too high, so any transitions from them begin too low, in a true metal by some tenths of an eV.", "The lowest plasmon is taken as the first energy at which ε₁ rises through zero with an ε₂ under 2, or under 5 if that zero is sharp. The strongest peak of energy loss can lie far higher. Over 8 eV ε₁ often grazes zero, so the plasmon can be many eV wide, and another zero could have counted. Its energy hasn't been tested against measurement."], "structure": {"cell": {"a": 12.468, "b": 4.741, "c": 9.479, "beta": 102.03}, "sites": [["Sr", "2a", 0, 0, 0], ["Sr", "4i", 0.3354, 0, 0.3359], ["Ag", "4i", 0.3912, 0, 0.716], ["Sn", "4i", 0.0574, 0, 0.3871], ["Sn", "4i", 0.2861, 0, 0.9382]], "relaxed_in": "r²SCAN", "starting_structure": "a calculated one from the Alexandria database"}, "values": {"unscreened_plasma_energy_of_free_electrons_eV": 2.85, "least_unscreened_plasma_energy_over_polarisations_eV": 2.07, "polarisation_of_plasmon_and_onset": "in the direction in which the crystal conducts best", "lowest_plasmon_eV": 11.26, "interband_onset_eV": null, "reflectance_percent": {"450 nm": 45, "550 nm": 48, "633 nm": 41, "650 nm": 41}, "permittivity_at_633_nm": {"ε1": 7.0, "ε2": 14}, "dip_in_reflectance": {"wavelength_nm": 660, "reflectance_percent": 41}, "interband_ε2": {"0.5 eV": 18, "0.75 eV": 23, "1 eV": 14, "1.25 eV": 12, "1.5 eV": 15, "2 eV": 15, "3 eV": 11, "5 eV": 5.4}, "colour_CIELAB": {"L*": 74, "a*": -4, "b*": 1, "C*": 4}, "sunlight_absorbed_by_an_opaque_piece_percent": 55, "daylight_through_a_10_nm_film_percent": 28, "width_of_hyperbolic_range_eV": 0.0, "absorption_of_a_small_sphere_in_water_um2_per_um3": {"400 to 700 nm": 16, "700 to 1350 nm": 6.9}, "mean_interband_ε2_from_800_to_2500_nm": 16}, "ground_state": {"method": "r²SCAN", "program": "dft", "energy_above_hull_meV_per_atom": 25, "magnetic_order": "none"}, "notes_on_the_results": {"notes": ["The free electrons' plasma energy is 2.85 eV (3.5 along b, 2.8 at 21° from a and 2.1 at 33° from c). The plasmon is given for light polarised in the direction in which the crystal conducts best. That polarisation's ε₁ first rises through zero at 0.87 eV, but with an ε₂ of 23 that is too damped to count as a plasmon. The lowest zero that is sharp, or has little loss, is the plasmon at 11.26 eV.", "Up to 8 eV, the mean ε₂ of the transitions between bands has a local peak of 17 at 2.2 eV. For light polarised in the direction in which the crystal conducts best, the ε₂ of the transitions between bands is already over 1 at 0.3 eV, the lowest energy that is looked at, so no onset is given. A clear window, in which it stays under 1 just above the plasmon, is looked for only where the plasmon lies under 5 eV.", "At 633 nm, by axis, ε is 5.5 + 15i along b, 7.2 + 12i along a and 8.2 + 15i perpendicular to the ab plane. Depending on the polarisation, the reflectance runs from 30 to 50%, a contrast of 20 points.", "The absorption of a small sphere of it in water has no strong, clear peak between 0.5 and 5 eV, but rises to 89 μm² per μm³ by 5 eV. The sphere's plasmon needs ε₁ near −3.5 and a small ε₂.", "From 2.26 eV to 5.83 eV, ε₁ is negative for one polarisation and positive for another, and that is the widest of several such stretches. But to count as hyperbolic it has to be larger in size than ε₂ in both, and no such range is 0.05 eV wide. Within that stretch it comes nearest at 4.32 eV, where ε is −4.3 + 6.2i at 30° from c and 3.0 + 5.7i at 42° from a."]}, "run_times": {"this_property": ["r²SCAN single point with independent-particle optics (9 atoms, 225 k-points, 152 bands, k·p interpolation between the k-points): 2.4 min on 4 vCPUs (AMD EPYC)."]}}